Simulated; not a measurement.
{"what": "The passage of one Cr atom through monolayer 1T-PtSe₂ with one Se vacancy in the upper face.", "series": ["Metals through monolayer 1T-PtSe₂ with one Se vacancy in the upper face (the metal changes)", "Cr through openings in monolayer 1T-PtSe₂ (the opening changes)", "Cr through sheets with one chalcogen vacancy in the upper face (the sheet changes)"], "method": "Plane-wave PAW DFT in our DFT code, with a smooth cutoff about 570 eV, Gaussian smearing of 0.01 eV, a dipole correction and a search for lower electronic states at each minimum and top. Structures, and every value that names no other method, are from r²SCAN+rVV10 on Γ alone, at its own lattice constant. The values of HSE06+rVV10, rev-vdW-DF2, RPBE are single points at those structures, and not their own minima or saddles. HSE06's rVV10 has our DFT code's own fitted damping. RPBE has no dispersion. Each value under energies includes the change that r²SCAN+rVV10 gave on a Γ-centred 3×3 k-mesh. The periodic cell is neutral, with one guest, and the sheet free-standing, with no substrate, metal film or field. Energies are static, with no zero-point or thermal terms, and with collinear spin and no spin–orbit coupling.", "search": "The learned potential PET-MAD-S 1.6 proposed the structures: it dropped the atom on up to ten spots of each face (or of one, where they're alike) and put it at 16 random places in the sheet, all within 2.7 Å of the defect's middle. The minima and tops given here were then relaxed in r²SCAN+rVV10, with every atom free and the cell fixed, the tops by a climbing elastic band. The atom was also dropped into the widest channel in r²SCAN+rVV10 itself. The path is the lowest over all those hops, which may be joined through copies by symmetry. Hops that looked far lower than the highest weren't climbed. No path was tried on which the atom stays behind in place of one of the sheet's, so a lower route may exist.", "lab_check": "The barriers are unchecked, as we found no measured one for a metal's passage through a known opening. Against related measurements, mostly on supported sheets or bulk crystals, r²SCAN+rVV10 missed two of our marks. Taking a top under the free atom's energy plus 0.3 eV as passable, it gave 4 of 5 reported outcomes (3 of them inferred with DFT's help), but not the only one that was blocked, Au at bilayer silica. For K on graphene it gave a binding 46% (0.46 eV) stronger, and a height just over 7% lower, than those on graphite, against marks of 25% and 7%. It met our marks on 6 bond lengths in graphene's holes (1.2% off on average; 4 are EXAFS fits of N-doped carbon powders) and on adatoms' sites and magnetism (5 of 6 right, but not Co's site).", "known_errors": "The search can miss a lower path or minimum. A second one, with other random starts and twice the effort, moved 5 of 58 random cases' barriers by over 0.1 eV: one down by 0.4 eV (53%), and four up by 8 to 14%. Another learned potential led DFT to a barrier over 0.1 eV lower in 2 of 27 (by 4 to 5%), and to such a deeper minimum in 1 of 28 (by 7% of its binding). Cells about twice as large moved 10 barriers by 0.05 eV on average (1.5% of their mean, but 45% of the smallest), and their binding energies by up to 7%, though the cases that depend most on the k-mesh weren't among them. In 4 cases VASP, on the same structures, differed by up to 0.02 eV in the barrier (at most 8%) and up to 0.13 eV in the binding energy (29% of that one).", "definitions": "A minimum counts if the guest has pulled none of the sheet's atoms from its place and lies within 3.5 Å of the defect's axis, or else only where no other was found. A landing is the lowest such one that an atom dropped from that side relaxed into, which can lie within the sheet, or at which the proposed paths stopped at over 1.8 Å from the middle on that side, if the way from there has the same top. A barrier is the path's top over that landing, so it leaves out the energy to get away again afterwards. The binding energy is the free atom's and the empty sheet's, less that of the deepest minimum that counts, which needn't lie on the path. A height is over the sheet's middle plane, as that lies about the atom. The solid metal is antiferromagnetic bcc Cr.", "empty_sheet": {"cell": "Pt16Se31", "unstrained_lattice_constant_A": 3.684, "faces_are_alike": false, "widest_straight_channel_radius_to_the_nuclei_A": 2.09, "cell_moment_muB": {"r²SCAN+rVV10": 0.0, "HSE06+rVV10": 0.0, "rev-vdW-DF2": 0.0, "RPBE": 0.0}, "highest_filled_and_lowest_empty_level_from_the_upper_vacuum_eV": {"r²SCAN+rVV10": [-5.75, -4.65], "HSE06+rVV10": [-5.93, -4.52]}, "about": "This is the lowest form that was found from starts near the plain cut. One whose atoms have hopped to other sites could be lower.", "largest_move_as_the_opening_relaxed_A": 0.09}, "free_atom_moment_muB": {"r²SCAN+rVV10": 6.0, "HSE06+rVV10": 6.0, "rev-vdW-DF2": 6.0, "RPBE": 6.0}, "energies": {"barrier_from_above_eV": {"r²SCAN+rVV10": 2.1, "HSE06+rVV10": 2.15, "rev-vdW-DF2": 1.93, "RPBE": 1.78}, "barrier_from_below_eV": {"r²SCAN+rVV10": 0.28, "HSE06+rVV10": 0.31, "rev-vdW-DF2": 0.19, "RPBE": 0.28}, "binding_energy_eV": {"r²SCAN+rVV10": 3.59, "HSE06+rVV10": 3.44, "rev-vdW-DF2": 3.49, "RPBE": 2.76}, "top_over_the_free_atom_eV": {"r²SCAN+rVV10": -1.49, "HSE06+rVV10": -1.29, "rev-vdW-DF2": -1.56, "RPBE": -0.98}, "deepest_minimum_over_the_solid_metal_eV": {"r²SCAN+rVV10": 0.15}, "top_over_the_solid_metal_eV": {"r²SCAN+rVV10": 2.25}, "deepest_minimum_over_an_adatom_on_the_perfect_sheet_eV": {"r²SCAN+rVV10": -1.91, "HSE06+rVV10": -1.92, "rev-vdW-DF2": -1.85, "RPBE": -1.63}, "top_over_an_adatom_on_the_perfect_sheet_eV": {"r²SCAN+rVV10": 0.19, "HSE06+rVV10": 0.23, "rev-vdW-DF2": 0.08, "RPBE": 0.15}}, "agreement": {"barrier_from_above": "The 4 functionals span 0.37 eV (18% of r²SCAN+rVV10's value), and agree on the sign.", "binding_energy": "The 4 functionals span 0.83 eV (23% of r²SCAN+rVV10's value), and agree on the sign.", "top_over_the_free_atom": "The 4 functionals span 0.58 eV (39% of r²SCAN+rVV10's value), and agree on the sign."}, "rates": {"about": "log₁₀ of the passages a second of an atom at the upper landing, by Arrhenius's law with an assumed, and not calculated, attempt frequency of 10¹³ per second. It leaves out getting away on the far side, and the atom's leaving by easier ways.", "at_100_C": {"r²SCAN+rVV10": -15.4, "HSE06+rVV10": -16.0, "rev-vdW-DF2": -13.1, "RPBE": -11.0, "spread_in_decades": 5.0}, "at_400_C": {"r²SCAN+rVV10": -2.7, "HSE06+rVV10": -3.1, "rev-vdW-DF2": -1.4, "RPBE": -0.3, "spread_in_decades": 2.8}}, "landing_from_above": {"height_A": 1.28, "nearest_neighbours_A": {"Pt": [2.49, 2.5, 2.56]}, "guest_hirshfeld_moment_muB": 3.86, "guest_bader_charge_e": 0.97, "largest_move_of_a_sheet_atom_A": 0.18, "cell_moment_muB": {"r²SCAN+rVV10": 4.0, "HSE06+rVV10": 4.0, "rev-vdW-DF2": 4.0, "RPBE": 4.0}, "highest_filled_and_lowest_empty_level_from_the_upper_vacuum_eV": {"r²SCAN+rVV10": [-5.32, -5.21], "HSE06+rVV10": [-5.52, -5.07]}}, "landing_from_below": {"height_A": -2.69, "nearest_neighbours_A": {"Se": [2.51, 2.51, 2.52]}, "guest_hirshfeld_moment_muB": 4.42, "guest_bader_charge_e": 0.8, "largest_move_of_a_sheet_atom_A": 0.1, "cell_moment_muB": {"r²SCAN+rVV10": 6.0, "HSE06+rVV10": 6.0, "rev-vdW-DF2": 6.0, "RPBE": 6.0}, "about_the_moments": "On the finer k-mesh r²SCAN+rVV10 gives the cell 5.54 μB, so these moments, and the splitting of any levels, come partly from the coarser one.", "highest_filled_and_lowest_empty_level_from_the_upper_vacuum_eV": {"r²SCAN+rVV10": [-5.16, -4.73], "HSE06+rVV10": [-5.29, -4.62]}}, "top_of_the_path": {"height_A": -2.05, "nearest_neighbours_A": {"Se": [2.36, 2.41, 2.47], "Pt": [2.78]}, "guest_hirshfeld_moment_muB": 3.96, "guest_bader_charge_e": 0.95, "sheet_bonds_opened": ["Pt–Se from 2.47 to 3.05 Å"], "largest_move_of_a_sheet_atom_A": 0.57, "cell_moment_muB": {"r²SCAN+rVV10": 4.0, "HSE06+rVV10": 4.0, "rev-vdW-DF2": 4.0, "RPBE": 4.0}, "highest_filled_and_lowest_empty_level_from_the_upper_vacuum_eV": {"r²SCAN+rVV10": [-4.97, -4.74], "HSE06+rVV10": [-5.27, -4.59]}, "energy_of_bending_the_sheet_alone_eV": 1.03}, "lower_minimum_with_an_atom_of_the_sheet_out_of_its_place": {"under_the_deepest_that_counts_eV": 0.21, "height_A": -0.25, "from_the_axis_A": 2.34, "nearest_neighbours_A": {"Pt": [2.41], "Se": [2.46, 2.47, 2.53, 2.53, 2.59]}, "sheet_bonds_opened": ["Pt–Se from 2.47 to 3.27 Å", "Pt–Se from 2.50 to 3.36 Å", "Pt–Se from 2.52 to 4.86 Å", "Pt–Se from 2.47 to 3.33 Å", "Pt–Se from 2.50 to 3.37 Å"], "sheet_bonds_made": ["Pt–Pt from 3.62 to 2.57 Å", "Pt–Pt from 3.62 to 2.58 Å"]}, "path": {"about": "From above to below, in r²SCAN+rVV10, without the finer mesh. Energies count from the landing from above, and the images' include the smearing's entropy.", "steps": [{"minimum_eV": 0.0, "height_A": 1.28, "nearest_neighbours_A": {"Pt": [2.49, 2.5, 2.56]}}, {"hop": "climbed", "top_eV": 2.04, "images_height_A": [1.28, 0.64, -0.09, -0.67, -1.42, -2.05, -2.69], "images_eV": [0.0, 0.72, 1.48, 1.34, 1.58, 2.04, 1.59], "images_cell_moment_muB": [4.0, 4.0, 2.0, 4.0, 4.0, 4.0, 6.0], "its_dips_relaxed": [{"minimum_eV": 1.31, "height_A": -0.44, "nearest_neighbours_A": {"Se": [2.42, 2.45, 2.66], "Pt": [2.42, 2.51, 2.61]}}]}, {"minimum_eV": 1.59, "height_A": -2.69, "nearest_neighbours_A": {"Se": [2.51, 2.51, 2.52]}}], "crosses_this_far_from_the_axis_A": 0.3}, "structures": {"about": "Cartesian positions in Å, from r²SCAN+rVV10, of the guest and of 24 of the sheet's atoms about its way.", "cell": [[14.737, 0.0, 0.0], [-7.368, 12.763, 0.0], [0.0, 0.0, 17.0]], "empty": ["Pt -1.81 1.04 -0.08", "Se -1.84 -1.06 -1.37", "Pt -3.67 4.24 0.03", "Se -1.80 3.12 1.31", "Se -3.71 2.14 -1.32", "Pt 0.00 -2.09 -0.08", "Se 1.81 -3.12 1.31", "Se 0.00 -4.29 -1.31", "Pt 1.81 1.04 -0.08", "Se 3.61 0.00 1.31", "Se 1.84 -1.06 -1.37", "Pt 0.00 4.24 -0.02", "Se 1.80 3.13 1.31", "Se 0.00 2.12 -1.37", "Se -1.85 5.31 -1.32", "Pt 3.67 -2.12 -0.02", "Se 3.71 2.14 -1.32", "Pt -5.50 1.06 0.03", "Se -3.61 0.00 1.31", "Se -5.52 -1.05 -1.32", "Pt -1.83 -5.30 0.03", "Pt -3.67 -2.12 -0.02", "Se -1.81 -3.12 1.31", "Se -3.67 -4.26 -1.32"], "landing_from_above": ["Cr -0.03 -0.01 1.26", "Pt -1.85 1.07 -0.05", "Se -1.83 -1.06 -1.33", "Pt -3.69 4.26 0.02", "Se -1.83 3.15 1.31", "Se -3.84 2.22 -1.42", "Pt 0.01 -2.14 -0.05", "Se 1.82 -3.16 1.32", "Se 0.00 -4.42 -1.41", "Pt 1.88 1.08 -0.05", "Se 3.65 -0.01 1.33", "Se 1.84 -1.05 -1.34", "Pt 0.00 4.25 0.00", "Se 1.82 3.16 1.33", "Se 0.01 2.11 -1.33", "Se -1.85 5.31 -1.31", "Pt 3.68 -2.13 -0.01", "Se 3.79 2.19 -1.37", "Pt -5.52 1.06 0.02", "Se -3.64 0.01 1.31", "Se -5.52 -1.06 -1.31", "Pt -1.84 -5.31 0.02", "Pt -3.68 -2.12 0.00", "Se -1.81 -3.16 1.32", "Se -3.68 -4.25 -1.31"], "landing_from_below": ["Cr 0.00 0.00 -2.80", "Pt -1.81 1.05 -0.15", "Se -1.85 -1.07 -1.48", "Pt -3.67 4.24 0.03", "Se -1.80 3.09 1.28", "Se -3.74 2.16 -1.34", "Pt 0.00 -2.10 -0.16", "Se 1.77 -3.11 1.28", "Se 0.00 -4.32 -1.34", "Pt 1.81 1.05 -0.16", "Se 3.58 0.02 1.28", "Se 1.85 -1.07 -1.48", "Pt 0.00 4.27 0.01", "Se 1.80 3.09 1.28", "Se 0.00 2.14 -1.48", "Se -1.84 5.33 -1.29", "Pt 3.69 -2.13 0.01", "Se 3.74 2.16 -1.34", "Pt -5.51 1.06 0.03", "Se -3.58 0.02 1.28", "Se -5.54 -1.07 -1.29", "Pt -1.83 -5.30 0.03", "Pt -3.69 -2.13 0.01", "Se -1.78 -3.11 1.28", "Se -3.70 -4.26 -1.29"], "top_of_the_path": ["Cr -0.20 0.04 -2.20", "Pt -1.80 1.13 -0.19", "Se -1.91 -1.51 -1.70", "Pt -3.67 4.24 0.04", "Se -1.82 3.12 1.32", "Se -3.81 2.22 -1.42", "Pt 0.00 -2.19 -0.20", "Se 1.77 -3.11 1.27", "Se 0.01 -4.45 -1.39", "Pt 1.83 1.09 -0.15", "Se 3.58 0.02 1.28", "Se 1.86 -1.09 -1.46", "Pt 0.00 4.32 0.09", "Se 1.81 3.11 1.33", "Se 0.03 2.30 -1.40", "Se -1.83 5.36 -1.25", "Pt 3.69 -2.12 -0.01", "Se 3.78 2.20 -1.35", "Pt -5.51 1.07 0.00", "Se -3.53 0.04 1.19", "Se -5.55 -1.06 -1.31", "Pt -1.83 -5.31 0.04", "Pt -3.69 -2.12 -0.03", "Se -1.79 -3.12 1.26", "Se -3.71 -4.30 -1.29"]}, "run_times": ["relaxation with r²SCAN+rVV10 in our DFT code (3 atoms): 9 s on 8 vCPUs (AMD EPYC).", "starting structures, relaxed by the learned potential PET-MAD-S 1.6 (47 atoms): 26 s on 4 vCPUs (AMD EPYC).", "r²SCAN+rVV10 relaxations in our DFT code, with searches for lower electronic states, 23 runs (47 to 48 atoms): 102 to 874 s each on 16 vCPUs (AMD EPYC).", "a search for resting places and paths, by the learned potential PET-MAD-S 1.6 (48 atoms): 159 s on 8 vCPUs (AMD EPYC).", "r²SCAN+rVV10 climbing elastic band in our DFT code, with a search for lower electronic states at its top (48 atoms): 1,761 s on 16 vCPUs (AMD EPYC).", "single points in our DFT code, with searches for lower electronic states, by r²SCAN+rVV10, rev-vdW-DF2, RPBE, 5 runs (1 to 48 atoms): 74 to 1,565 s each on 16 vCPUs (AMD EPYC, Intel Xeon).", "HSE06+rVV10 single point in our DFT code, started from r²SCAN+rVV10's, with searches for lower electronic states, 5 runs (1 to 48 atoms): 19 to 42 s each on one H200.", "single points in our DFT code, with searches for lower electronic states, by r²SCAN+rVV10 (47 atoms): 163 s on 16 vCPUs (AMD EPYC).", "r²SCAN+rVV10 relaxation of the solid metal in our DFT code (2 atoms): 27 s on 8 vCPUs (AMD EPYC)."]}